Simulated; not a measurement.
{"step": "HF* → F* + H*", "face": "ZrSi₂(021)", "about": "Part of a network of reactions for the thermal atomic layer deposition of ZrSi2 on itself. The slab was cut from the crystal at rev-vdW-DF2's lattice (a = 3.698, b = 14.789, c = 3.674 Å), and is 8.9 Å thick, with its lowest 56% of atoms held and Si outermost. In rev-vdW-DF2 it had the lowest surface energy, by only 2.8%, of 36 endings of 9 low-index faces that aren't polar, each in its smallest cell, at chemical potentials midway between those of the film's equilibria with its two neighbouring solids. In rev-vdW-DF2's tests of this slab with Cl, CO and an adatom, a finer k-mesh than the energies' moved an energy of adsorption by up to 0.02 eV (1.3%), a wider cell (where the site was the same) by 0.03 eV (2.3%), and more held layers by 0.10 eV (7.1%), where the percentages are of those energies' mean size. By rev-vdW-DF2's static energies this ending would take up more Si even at the film's Si-poor limit, so a lone fragment here binds to a face that would probably be partly covered.", "method": "Plane-wave PAW DFT in our DFT code. rev-vdW-DF2 made the structures and vibrations, from starts that learned potentials proposed, and r²SCAN+rVV10, optB88-vdW and RPBE are single points on those structures. optB88-vdW is close kin to rev-vdW-DF2, so their agreement shows little, and RPBE has no dispersion, so it binds large fragments too weakly. A star marks what is adsorbed. Each fragment is alone in its cell on a clean face, where a film that grows is crowded and rough. Energies are electronic, with no zero-point energy unless they say so. The slab is Zr18Si36, with its lowest 30 atoms held, in a cell of 0.92 nm² by 22.5 Å, with a dipole correction. Its k-mesh is 2×2 shifted for structures and 3×3 for energies, which are extrapolated from a Gaussian smearing of 0.2 eV. Each energy had a search for lower electronic states. rev-vdW-DF2's also tested for a magnet, and the other methods have spin only where it found one. Wavenumbers are with the slab held still, so by the reduced mass the stretch of a bond to one of its atoms is too low, by up to about half where that atom is much the lighter. Reactants and products are each at their lowest found, and apart, from runs that aren't among those timed here. Free molecules and solids were relaxed in rev-vdW-DF2 too, in cells and meshes of their own, and each method has one cutoff for them and the slab. Atoms count as bonded within 1.22 times the sum of their covalent radii plus 0.1 Å, and hollows of different stacking aren't told apart.", "search": "The learned potential PET-MAD began 18 scans and 40 guesses with the bonds half made, and refined the lowest, which it also tried at 24 other places. Another learned potential climbed from 32 copies of the lowest tops. DFT tried 2 of the lowest paths, and a lower one may exist. Moves between sites and conformers are taken to be faster than the step. One calculator jumped between all these structures, which is the likely cause of any warning on its trajectory's energy.", "known_errors": ["Against 15 barriers of small molecules on Ru, Rh, Ir and NiAl, derived from measurements (three are those of functionals that match molecular beams, one of them RPBE), the mean absolute error was 0.41 eV (46% of the mean size) in rev-vdW-DF2, 0.50 (55%) in r²SCAN+rVV10, 0.35 (39%) in optB88-vdW and 0.16 (18%) in RPBE. On average rev-vdW-DF2 put the 7 from the gas 0.56 eV (77%) too low, the 5 splittings on the surface 0.29 eV (31%) too low and the 3 recombinations 0.28 eV (22%) too high. In rev-vdW-DF2, 29 differences between them of over 0.2 eV (0.87 on average) were 58% off, and 86% had the right sign. So rev-vdW-DF2 missed our pass mark (0.2 eV and 25%, with differences under 50% off and 85% right in sign). RPBE met it. Trends between faces are barely tested. No measured case had a halogen, a precursor or a large ligand, or was on Mo or a silicide.", "A random 162 steps were searched again on PET-MAD alone, about three times as hard and from another seed. In rev-vdW-DF2 its top was over 0.1 eV lower (about 14% of a typical barrier) in 24, and that much higher in 11. Only 10 of the lower ones were converged saddles that lead to the products, and those were at most 0.5 eV lower.", "As a test of the program alone, VASP made r²SCAN+rVV10 single points on the same structures for 1099 steps of smaller fragments without spin. Its barriers differed from our DFT code's by a mean 0.004 eV (0.6% of their mean size), and by at most 0.03."], "outcome": "The top is a saddle that was converged on DFT's forces, with a negative curvature along its mode. DFT relaxations from its two sides gave the structures before and after it. Those could stop at 0.05 eV/Å, so either may be a shelf and no true minimum.", "top_above_the_reactants_eV": {"rev-vdW-DF2": 0.02, "r²SCAN+rVV10": 0.02, "optB88-vdW": 0.01, "RPBE": 0.05, "range": "0.04 eV, of values near zero (0.01 eV without RPBE)"}, "top_above_the_free_molecule_eV": {"rev-vdW-DF2": -0.43, "r²SCAN+rVV10": -0.48, "optB88-vdW": -0.44, "RPBE": -0.09, "range": "0.39 eV, 108% of their mean size (0.05 eV without RPBE)", "signs": "agree"}, "reaction_energy_eV": {"rev-vdW-DF2": -1.6, "r²SCAN+rVV10": -1.78, "optB88-vdW": -1.63, "RPBE": -1.47, "range": "0.31 eV, 19% of their mean size (0.18 eV without RPBE)", "signs": "agree"}, "rates": {"about": "By transition-state theory, at kT/h over the highest in free energy of the top and the two sides, with no tunnelling, diffusion or count of equivalent paths. Where two fragments meet, a constant is per site, and is to be multiplied by both coverages. The adsorbate's atoms vibrate harmonically on a rigid slab, with imaginary modes and those under 50 cm⁻¹ raised to that, which understates the entropy of what is loosely bound.", "°C": [200, 300, 400], "forward": {"rev-vdW-DF2_zero_point_change_to_the_top_eV": -0.08, "rev-vdW-DF2_prefactor_over_the_top_at_300_°C_per_s": "3.7e+12", "log10_rate_constant_per_s": {"rev-vdW-DF2": [13.0, 13.1, 13.1], "r²SCAN+rVV10": [13.0, 13.1, 13.0], "optB88-vdW": [13.0, 13.1, 13.1], "RPBE": [12.9, 12.9, 12.8], "range": [0.1, 0.2, 0.3], "range_without_RPBE": [0.0, 0.0, 0.1]}}, "backward": {"rev-vdW-DF2_zero_point_change_to_the_top_eV": -0.06, "rev-vdW-DF2_prefactor_over_the_top_at_300_°C_per_s": "1.2e+13", "log10_rate_constant_per_s": {"rev-vdW-DF2": [-3.7, -0.6, 1.5], "r²SCAN+rVV10": [-5.6, -2.2, 0.1], "optB88-vdW": [-4.1, -0.9, 1.3], "RPBE": [-2.4, 0.3, 2.2], "range": [3.2, 2.5, 2.1], "range_without_RPBE": [1.9, 1.6, 1.4]}}, "from_the_gas": {"about": "Of an ideal gas that is trapped at every collision, and then either leaves or takes this step, on 15 sites a nm².", "collisions_per_site_and_s_at_10_Pa": [18000.0, 16000.0, 15000.0], "log10_chance_per_collision": {"rev-vdW-DF2": [0.0, 0.0, 0.0], "r²SCAN+rVV10": [0.0, 0.0, 0.0], "optB88-vdW": [0.0, 0.0, 0.0], "RPBE": [-0.7, -1.0, -1.1], "range": [0.7, 1.0, 1.1], "range_without_RPBE": [0.0, 0.0, 0.0]}}}, "in_rev-vdW-DF2": {"apart": {"HF*": "F to 1 Zr", "F*": "F to 1 Si and 1 Zr", "H*": "H to 1 Si and 1 Zr"}, "along_the_path": {"before": {"eV_against_the_top_on_the_structures_mesh": -0.01, "parting_F1–H2_Å": 1.03, "bonded": "F to 1 Zr"}, "top": {"eV_against_the_top_on_the_structures_mesh": 0.0, "parting_F1–H2_Å": 1.12, "bonded": "F to 1 Zr; H to 1 Si"}, "after": {"eV_against_the_top_on_the_structures_mesh": -0.88, "parting_F1–H2_Å": 2.31, "bonded": "F to 1 Zr; H to 1 Si"}}, "at_the_top": {"bonds_to_the_slab_Å": {"F1–Zr(s)": [2.28], "H2–Si(s)": [1.87]}, "own_bonds_Å": {"F1–H2": 1.12}, "bader_charge_e": -0.35, "bader_charges_e": {"F1": -0.72, "H2": 0.37}, "work_function_eV": {"clean": 4.95, "with_it": 5.13}, "d_band_centre_of_the_bonded_atoms_when_clean_eV": 1.31, "largest_move_of_a_slab_atom_Å": 0.15, "wavenumbers_cm-1": "433i 87 238 518 723 1171", "structure_Å": "F1 0.00 0.00 1.31; H2 0.87 -0.59 0.92; Zr(s) -0.39 0.26 -0.92; Si(s) 1.93 -1.30 -0.45"}}, "notes": ["No barrier was sought between the gas and its adsorbed state."], "run_times": ["a search for a fragment's poses with the learned potential PET-MAD (56 atoms): 108 s on 16 vCPUs (AMD EPYC).", "a search for a step's saddles with the learned potential PET-MAD (56 atoms): 602 s on 16 vCPUs (AMD EPYC).", "rev-vdW-DF2 search for a saddle and its ends in our DFT code, with the learned potential PET-MAD choosing the steps (56 atoms): 201 s on 16 vCPUs (AMD EPYC).", "rev-vdW-DF2 relaxation of a slab in our DFT code (54 atoms): 18 s on 16 vCPUs (AMD EPYC).", "rev-vdW-DF2 single point on a slab in our DFT code, with a search for lower electronic states, 3 runs (54 to 56 atoms): 11 to 236 s each on 16 vCPUs (AMD EPYC, Intel Xeon).", "r²SCAN+rVV10 single point on a slab in our DFT code, with a search for lower electronic states, 2 runs (54 to 56 atoms): 40 to 57 s each on 16 vCPUs (AMD EPYC).", "optB88-vdW single point on a slab in our DFT code, with a search for lower electronic states, 2 runs (54 to 56 atoms): 44 to 50 s each on 16 vCPUs (Intel Xeon).", "RPBE single point on a slab in our DFT code, with a search for lower electronic states, 2 runs (54 to 56 atoms): 12 to 20 s each on 16 vCPUs (AMD EPYC).", "searches for saddles and their ends with a learned potential, and not DFT (56 atoms): 15 s on one shared H100.", "rev-vdW-DF2 force constants of an adsorbate by finite differences in our DFT code (56 atoms): 436 s on 16 vCPUs (Intel Xeon)."]}